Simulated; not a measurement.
{"formula": "La8CoAu2", "space_group": "C2/m", "property": "relaxed structure and formation energy", "method": {"name": "r²SCAN", "program": "our DFT code", "known_error": "On magnetic metals in our tests, it missed measured formation enthalpies by 0.08 eV per atom and volumes by 2% on average. Its competing phases and elements may have used any of our builds. Put on one zero, their energies agreed within 0.13 meV per atom in nine of ten, but about one magnetic run in fifty ended in another state."}, "notes": ["The values with spin–orbit coupling rest on a further run, with no atom moved and the spins started along c. All the others leave it out. In our tests on six compounds, our DFT code and VASP differed by 0.01 eV per atom on average in the coupling's effect on the formation energy.", "The hull is built from a list of measured and predicted phases of these elements, in the same method. Most of those were relaxed by a learned potential and then loosely by DFT, which in a few left the potential's cell as it was.", "In our tests the cohesive energies of 22 transition metals missed by 0.4 eV per atom on average, and a compound carries its elements' errors in proportion.", "The states at the Fermi level are averaged over about 0.1 eV.", "A label such as La1 counts that element's sites, in the structure's order.", "The formation energy is relative to double hcp La, ferromagnetic fcc Co (lower in r²SCAN than its usual form) and fcc Au.", "Our list of phases has no other structure of this formula, so none was compared.", "r²SCAN puts the magnetic metals Cr, Fe and Co too low in energy beside many of their compounds, so one that has been made can seem unstable, most of all where that element is among its competing phases. In our tests, the formation energies of CoSb, Co₂P, Zr₂Co, HfCo₂, FeGe, FeSi and Cr₃Si lay about 0.1 to 0.2 eV per atom above measured ones, but those of Pt's alloys with Cr or Fe (CrPt₃, FePt, FePt₃ and Fe₃Pt) lay about as far below.", "r²SCAN can give a metal moments that are too large, or that the real one lacks, and can choose the wrong order."], "structure": {"cell": {"a": 19.161, "b": 5.24, "c": 7.041, "beta": 109.35}, "sites": [["La", "4i", 0.0885, 0, 0.4603], ["La", "4i", 0.1675, 0, 1.0045], ["La", "4i", 0.2987, 0, 0.6654], ["La", "4i", 0.4788, 0, 0.1982], ["Co", "2a", 0, 0, 0], ["Au", "4i", 0.3294, 0, 0.2638]], "relaxed_in": "r²SCAN", "before_relaxation": {"source": "a guess, made by putting other elements into a known structure and scaling its cell", "space_group": "C2/m", "cell": {"a": 18.022, "b": 5.421, "c": 7.13, "beta": 108.84}, "sites": [["La", "4i", 0.0929, 0, 0.4371], ["La", "4i", 0.1647, 0, 0.9703], ["La", "4i", 0.3033, 0, 0.6932], ["La", "4i", 0.4707, 0, 0.2071], ["Co", "2a", 0, 0, 0], ["Au", "4i", 0.3179, 0, 0.2925]]}}, "values": {"formation_energy_eV_per_atom": -0.323, "energy_above_hull_meV_per_atom": 44, "cohesive_energy_eV_per_atom": 4.23, "band_gap_eV": 0.0, "states_at_fermi_level_per_eV_per_atom": 0.92, "unenhanced_sommerfeld_coefficient_mJ_per_K2_per_mol_of_atoms": 2.17, "density_g_per_cm3": 7.79, "volume_Å3_per_atom": 30.32, "magnetic_order": "antiferromagnetic", "kind_of_order_is_decided_in_this_method": true, "net_moment_μB_per_formula_unit": 0.0, "formation_energy_with_spin_orbit_eV_per_atom": -0.337, "band_gap_with_spin_orbit_eV": 0.0, "states_at_fermi_level_with_spin_orbit_per_eV_per_atom": 0.92, "dimensions_of_bonding": 3, "is_polar": false, "nearest_neighbours_Å": {"La–Au": 3.03, "La–Co": 3.06}, "neighbours": {"La1": "1 Co at 3.12 Å, 2 Au at 3.33 Å and 10 La at 3.48 to 4.05 Å", "La2": "3 Au (1 at 3.03 and 2 at 3.24 Å), 1 Co at 3.20 Å and 7 La at 3.42 to 4.00 Å", "La3": "3 Au (1 at 3.07 and 2 at 3.73 Å) and 9 La at 3.42 to 4.05 Å", "La4": "1 Au at 3.05 Å, 2 Co at 3.06 Å and 10 La at 3.15 to 4.17 Å", "Co": "8 La (4 at 3.06, 2 at 3.12 and 2 at 3.20 Å) [cube]", "Au": "9 La (7 at 3.03 to 3.33 and 2 at 3.73 Å)"}, "lowest_mixture_of_other_formulas": [{"formula": "La2Au", "space_group": "Pnma", "share_of_atoms": 0.545, "formation_energy_eV_per_atom": -0.632, "structure_is_from": "the Materials Project"}, {"formula": "La4Co", "space_group": "I4_1/amd", "share_of_atoms": 0.455, "formation_energy_eV_per_atom": -0.05, "structure_is_from": "Alexandria"}], "energy_above_that_mixture_meV_per_atom": 44}, "notes_on_the_results": {"notes": ["DFT reaches this structure both by itself and after a learned potential has taken the relaxation's first steps. No distortion of lower symmetry was looked for, except any that an order of spins or orbitals brings, so the crystal may be unstable against one."]}, "run_times": {"relaxation_and_ground_state": ["The learned potential PET-OMat, first guess at the structure, which DFT may not use (11 atoms): 12 s on 4 vCPUs (Intel Xeon).", "Our DFT code, r²SCAN single point, 3 runs (11 atoms): from 22 s (36 k-points, spin-polarised) to 31 s (120 k-points, light settings) on 4 vCPUs, summing to 75 s.", "Our DFT code, r²SCAN single point, 13 runs (spin-polarised): from 10 s (11 atoms, 120 k-points, light settings) to 3.3 min (22 atoms, 168 k-points) on 16 vCPUs, summing to 15 min.", "Our DFT code, r²SCAN relaxation, 4 runs (spin-polarised): from 45 s (11 atoms, 48 k-points, 6 steps) to 2.3 min (22 atoms, 60 k-points, 8 steps) on 16 vCPUs (Intel Xeon), summing to 7.2 min.", "Our DFT code, r²SCAN single point with band energies (22 atoms, 168 k-points, bands at 117 k-points, spin-polarised): 5.7 min on 16 vCPUs (Intel Xeon).", "Our DFT code, r²SCAN single point with density of states (22 atoms, 32 k-points, 256-point k-mesh for the density of states, spin-polarised): 69 s on 16 vCPUs (Intel Xeon).", "Our DFT code, r²SCAN+SOC single point with density of states (22 atoms, 32 k-points, 256-point k-mesh for the density of states): 11 min on 16 vCPUs (Intel Xeon).", "Together these used 11 vCPU-hours."]}}